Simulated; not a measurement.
{"subject": "Diffusion of one W adatom on Cu(111) with Ir in a quarter of its top layer", "series": ["Adatoms on Cu(111) with Ir in a quarter of its top layer, in which the adatom changes", "W adatoms on Cu(111), with a solute in a quarter of its top layer, in which the solute changes"], "substrate": "The cell has Cu₆₀Ir₄ and one adatom, in 10.07 × 10.07 Å at 60°, and is 21.7 Å high. It was cut from the fcc crystal (a = 3.561 Å in r²SCAN+rVV10), with close-packed rows along x, and its lowest 32 atoms are held. The added element's arrangement is a chosen model, p(2×2), and wasn't compared with others, such as mixed, clustered or misfitted ones. The clean slab was relaxed in each semilocal method, also from one random shake, which found nothing lower by over 0.02 eV. No other reconstruction was tried, whatever the real face does.", "method": {"r²SCAN+rVV10": "Plane-wave PAW in the DFT code, with a cutoff of 570 eV (the middle of a smooth one), 3 × 3 k-points centred on Γ, Gaussian smearing of 0.15 eV extrapolated to zero, and a dipole correction. Spin is collinear, with a free moment. Each site and saddle is converged to 0.03 eV/Å on DFT's own forces, and each saddle's DFT curvature along its path is negative or nearly zero, unless a doubt says otherwise. Forces had an SCF tolerance of 1e-6 eV an atom, which is looser than the default. Each energy had the default, and the program's search for lower electronic states.", "PBEsol": "Converged in the same way at its own lattice constant (+0.1%), with a cutoff of 420 eV. Its points began at r²SCAN+rVV10's, and it had no search of its own for other sites or paths.", "RPBE": "Converged in the same way at its own lattice constant (+3.2%), with a cutoff of 420 eV. Its points began at r²SCAN+rVV10's, and it had no search of its own for other sites or paths.", "search": "The learned potential PET-MAD-S v1.6.0 and then PET-OMat-S v1.0.0, corrected to this case's 33 r²SCAN+rVV10 points, proposed the structures. From 10 unlike places it found 2 sites and traced 3 paths between sites, and 6 exchanges with one surface atom, of which DFT followed the lowest if it came within about 0.6 eV of the hops. Every energy here is DFT's, but which sites a saddle joins, and the stability of each point in other directions, rest on that corrected potential.", "left_out": "The energies have no zero-point or thermal part, and no spin–orbit coupling. The cell is neutral, and the surface has no defects but those named."}, "known_errors": ["No measurement on a strained, capped, alloyed or partly covered metal was compared. Against 87 measured barriers on flat faces, mostly of metals, r²SCAN+rVV10's median error is 26% (0.08 eV), more often too high than too low, which misses our mark of 20%. Between cases that share an adatom or a substrate and differ by over 0.1 eV, it has the right order in 169 of 186 pairs, with a mean error of 47% of the mean difference. The measurements have errors too, and those of different laboratories sometimes differ severalfold. On the 67 that all three have, the median errors are 25% in r²SCAN+rVV10, 26% in PBEsol and 19% in RPBE.", "Against 26 measured adsorption energies of metal atoms, nearly all on metals, r²SCAN+rVV10's median error is 26% (0.53 eV; always guessing the measured median gives 15%), and it binds too strongly in 21. That misses our mark of 10%.", "A harder search from other starts, begun on another potential, was made for 24 random cases of this sort. It changed none of 31 barriers by over 0.03 eV, and 2 more had a value in only one of the searches. Rearranged structures are only met by chance, and it met one over 0.1 eV below the usual search's lowest in 1 of those cases. In one its lowest site was 1.6 eV (20%) higher.", "In 15 random cases on flat metals, two more layers with a finer k-mesh and more vacuum changed barriers by a mean of 0.01 eV (2% of their mean size) and at most 0.03 eV, and adsorption energies by a mean of 0.04 eV (1% or less of their mean size) and at most 0.14 eV. In 1 case the larger cell gave no barrier. In one more the two cells' lowest sites were unlike structures, 2.8 eV apart.", "In 11 random cases on flat metals, a wider cell changed barriers by a mean of 0.01 eV (3% of their mean size) and at most 0.07 eV, and adsorption energies by a mean of 0.04 eV (1% of their mean size) and at most 0.11 eV. In one more the two cells' lowest sites were unlike structures, 1.1 eV apart."], "meanings": "An adsorption energy is from the clean slab and the free atom, and is negative where the atom binds. A barrier for hopping is the highest saddle on the lowest route that was found from the adatom's lowest site to a copy of it, less that site's energy. A structure counts as rearranged, and not as a site, if an atom of the slab has left its place, or if the adatom lies over 2 Å below where it would touch the slab from above (by covalent radii). In an exchange the adatom takes a surface atom's place, and that atom becomes the adatom. Its barrier also counts from the lowest site.", "doubts": ["Some of these results are doubtful; see the notes after them."], "energies_eV": {"barrier for hopping, in the easiest direction": {"r²SCAN+rVV10": 0.468, "PBEsol": 0.391, "RPBE": 0.57}, "barrier for exchange with a surface atom": {"r²SCAN+rVV10": 0.808, "PBEsol": 0.808, "RPBE": 0.658}, "adsorption energy": {"r²SCAN+rVV10": -4.599, "PBEsol": -5.288, "RPBE": -4.2}, "energy after an exchange, from the adatom's lowest site": {"r²SCAN+rVV10": -2.191}, "adsorption energy in the rearranged structure": {"r²SCAN+rVV10": -6.79}}, "agreement_between_methods": ["The barrier for hopping spans 0.179 eV among these 3 methods, or 38% of their mean size.", "The adsorption energy spans 1.088 eV among these 3 methods, or 23% of their mean size.", "Of the easiest hop and exchange, the easiest hop is lower in r²SCAN+rVV10, PBEsol and RPBE.", "They agree on the sign of each energy that more than one of them gives."], "routes_in_r²SCAN+rVV10": {"barrier for hopping, in the easiest direction": "Routes of this height span the whole plane. On the corrected potential one of them has 3 moves, of 2.9, 1.2 and 1.2 Å, and advances by (-2.5, -4.4) Å.", "barrier for exchange with a surface atom": "On the corrected potential the Cu atom that is pushed out ends 3.1 Å from where the adatom was."}, "sites_and_saddles_in_r²SCAN+rVV10": {"lowest site": {"place": "0.2 Å from an hcp hollow (above an atom of the second layer)", "nearest_neighbours_A": "1 Ir at 2.25, 1 Cu at 2.49, 1 Cu at 2.50", "height_over_the_clean_slab's_outermost_atom_A": 1.85, "most_displaced_atom_of_the_slab": "Ir, by 0.10 Å", "adatom's_Bader_charge_e": 0.52, "adatom's_Hirshfeld_moment_muB": 2.27, "cell's_moment_muB": 2.46, "change_in_the_work_function_eV": -0.91, "atoms_around_the_adatom_A": "W 0.00 0.00 0.00; Ir -1.10 0.62 -1.87; Cu 1.53 0.62 -1.87; Cu 0.21 -1.65 -1.86; Cu 0.20 2.80 -1.84; Cu -2.34 -1.59 -1.84; Cu 2.70 -1.57 -1.80; Cu 0.20 -0.13 -3.99; Cu -2.32 2.80 -1.86; Cu -3.59 0.59 -1.86"}, "saddle of the hop": {"energy_over_the_lowest_site_eV": 0.468, "place": "0.6 Å from the site atop an atom", "nearest_neighbours_A": "1 Cu at 2.28, 1 Ir at 2.40, 1 Cu at 2.51, 1 Cu at 2.66", "height_over_the_clean_slab's_outermost_atom_A": 1.46, "most_displaced_atom_of_the_slab": "Cu, by 0.69 Å", "adatom's_Bader_charge_e": 0.63, "adatom's_Hirshfeld_moment_muB": 1.72, "cell's_moment_muB": 1.86, "change_in_the_work_function_eV": -0.47, "adatom's_rough_share_of_the_motion_along_the_path": 0.51, "atoms_around_the_adatom_A": "W 0.00 0.00 0.00; Cu 0.42 0.82 -2.08; Ir -1.96 0.42 -1.32; Cu -0.93 -1.89 -1.36; Cu 1.50 -1.77 -1.31; Ir 2.71 0.43 -1.36; Cu -0.92 2.74 -1.35; Cu 1.61 2.74 -1.31; Cu -0.95 -0.27 -3.65; Cu 1.65 -0.29 -3.67; Cu -3.44 -1.66 -1.44"}, "saddle of the exchange": {"energy_over_the_lowest_site_eV": 0.808, "nearest_neighbours_A": "1 Ir at 2.26, 1 Cu at 2.35, 1 Cu at 2.40", "height_over_the_clean_slab's_outermost_atom_A": 1.53, "most_displaced_atom_of_the_slab": "Cu, by 1.89 Å, with its neighbours 1 Cu at 2.32, 1 W at 2.35, 1 Ir at 2.39 Å", "adatom's_Bader_charge_e": 0.65, "adatom's_Hirshfeld_moment_muB": 1.34, "cell's_moment_muB": 1.34, "change_in_the_work_function_eV": -0.53, "adatom's_rough_share_of_the_motion_along_the_path": 0.37, "atoms_around_the_adatom_A": "W 0.00 0.00 0.00; Ir 1.24 0.98 -1.62; Cu 0.06 -2.35 -0.03; Cu -1.37 1.05 -1.66; Cu -2.31 -1.18 -1.32; Cu 2.30 -1.30 -1.31; Cu -0.02 3.18 -1.55; Cu -0.05 0.22 -3.68; Ir -1.29 -3.45 -1.66; Cu 1.24 -3.54 -1.63; Cu 3.73 0.89 -1.56"}, "end of the exchange": {"energy_over_the_lowest_site_eV": -2.191, "nearest_neighbours_A": "1 Ir at 2.42, 1 Ir at 2.51, 1 Cu at 2.54, 1 Cu at 2.55, 1 Cu at 2.57, 1 Cu at 2.58, 3 Cu at 2.59, 1 Cu at 2.63", "height_over_the_clean_slab's_outermost_atom_A": -0.02, "most_displaced_atom_of_the_slab": "Cu, by 2.50 Å, with its neighbours 1 Cu at 2.41, 1 Ir at 2.45, 1 W at 2.54 Å", "place": "in the place of the atom that it pushed out", "adatom's_Bader_charge_e": 0.84, "adatom's_Hirshfeld_moment_muB": 0.29, "cell's_moment_muB": 0.44, "change_in_the_work_function_eV": -0.5, "atoms_around_the_adatom_A": "W 0.00 0.00 0.00; Ir 1.23 2.09 -0.01; Ir -1.25 -2.17 0.00; Cu 0.09 -1.60 1.97; Cu -1.32 2.18 0.08; Cu -2.57 0.01 0.10; Cu 0.00 1.43 -2.15; Cu 1.30 -0.77 -2.10; Cu -1.24 -0.75 -2.14; Cu 2.59 -0.08 0.07; Cu 1.34 -2.26 0.02; Cu -2.49 1.41 -2.10; Cu 2.56 1.41 -2.10; Cu 0.03 -2.96 -2.10"}, "other site 1": {"energy_over_the_lowest_site_eV": 0.021, "place": "0.3 Å from an fcc hollow (above no atom of the second layer)", "nearest_neighbours_A": "1 Ir at 2.26, 2 Cu at 2.51", "height_over_the_clean_slab's_outermost_atom_A": 1.86, "most_displaced_atom_of_the_slab": "Ir, by 0.09 Å", "adatom's_Bader_charge_e": 0.51, "adatom's_Hirshfeld_moment_muB": 2.33, "cell's_moment_muB": 2.64, "change_in_the_work_function_eV": -0.92, "atoms_around_the_adatom_A": "W 0.00 0.00 0.00; Ir -1.07 -0.60 -1.89; Cu 1.55 -0.61 -1.88; Cu 0.23 1.66 -1.87; Cu 0.23 -2.78 -1.84; Cu -2.30 1.61 -1.84; Cu 2.75 1.60 -1.82; Cu -2.31 -2.77 -1.88; Cu -3.57 -0.60 -1.88"}, "rearranged structure": {"energy_over_the_lowest_site_eV": -2.191, "nearest_neighbours_A": "1 Ir at 2.42, 1 Ir at 2.51, 1 Cu at 2.54, 1 Cu at 2.55, 1 Cu at 2.57, 1 Cu at 2.58, 3 Cu at 2.59, 1 Cu at 2.63", "height_over_the_clean_slab's_outermost_atom_A": -0.02, "most_displaced_atom_of_the_slab": "Cu, by 2.59 Å, with its neighbours 1 Cu at 2.41, 1 Cu at 2.44, 1 Ir at 2.49, 2 Cu at 2.51, 1 Cu at 2.55, 1 Cu at 2.59, 1 Ir at 2.59, 1 Cu at 2.60, 1 W at 2.63 Å", "adatom's_Bader_charge_e": 0.84, "adatom's_Hirshfeld_moment_muB": 0.3, "cell's_moment_muB": 0.44, "change_in_the_work_function_eV": -0.5, "atoms_around_the_adatom_A": "W 0.00 0.00 0.00; Ir 1.23 2.09 -0.01; Ir -1.25 -2.17 -0.01; Cu 0.08 -1.60 1.97; Cu -1.32 2.18 0.08; Cu -2.57 0.01 0.10; Cu 0.00 1.43 -2.15; Cu 1.29 -0.77 -2.10; Cu -1.25 -0.75 -2.14; Cu 2.59 -0.08 0.07; Cu 1.34 -2.26 0.02; Cu -2.49 1.41 -2.10; Cu 2.55 1.41 -2.10; Cu 0.03 -2.96 -2.11"}}, "clean_surface": {"work_function_eV": {"r²SCAN+rVV10": 5.21, "PBEsol": 5.24, "RPBE": 4.9}, "top_layer's_d_band_centre_from_the_Fermi_level_eV": {"r²SCAN+rVV10": {"Cu": -2.46, "Ir": -1.74}}}, "free_atom": {"moment_muB": {"r²SCAN+rVV10": 6.0, "PBEsol": 6.0, "RPBE": 6.0}, "note": "Each is that method's lowest state, while the real atom has 4 unpaired electrons (by ASE's table)."}, "notes_on_the_results": {"doubts": ["r²SCAN+rVV10 converged on a lower saddle than the one given, which the search's last paths don't include, so it may have missed a lower route.", "The search met a structure in which the atom has gone beneath the surface, or displaced or reacted with its atoms, and which is 2.19 eV lower in r²SCAN+rVV10. So any barriers are those of a metastable adatom, and the barrier to that structure, which wasn't calculated, may be lower.", "In r²SCAN+rVV10 a path between sites that is lower than the hop leads down into a rearranged structure, on the corrected potential. It wasn't counted as a hop, so the atom may well sink or react before it hops, and no rates are given."]}, "run_times": ["r²SCAN+rVV10 relaxation of a bulk metal in the DFT code (1 atoms): 8 s on 8 vCPUs (AMD EPYC).", "r²SCAN+rVV10 relaxation of a clean slab (64 atoms): 462 s on 16 vCPUs (AMD EPYC).", "search for sites and paths on the learned potential PET-MAD-S v1.6.0 (65 atoms): 370 s on 8 vCPUs (Intel Xeon).", "r²SCAN+rVV10 single points that steer the search in the DFT code, 8 runs (65 atoms): 11 to 24 s each on one H100.", "search for sites and paths on the learned potential PET-OMat-S v1.0.0, corrected to the DFT points so far, 4 runs (65 atoms): 159 to 432 s each on 8 vCPUs (AMD EPYC, Intel Xeon).", "r²SCAN+rVV10 points that settle a minimum, and its search for lower states, in the DFT code, 5 runs (65 atoms): 32 to 46 s each on one H100.", "r²SCAN+rVV10 points that settle a saddle, and its search for lower states, in the DFT code, 3 runs (65 atoms): 36 to 53 s each on one H100.", "r²SCAN+rVV10 single point of a clean slab, with the search for lower states, in the DFT code (64 atoms): 494 s on 16 vCPUs (AMD EPYC).", "r²SCAN+rVV10 states of a free atom in the DFT code (1 atoms): 43 s on 8 vCPUs (AMD EPYC).", "r²SCAN+rVV10 single points for the adatom's vibrations in the DFT code, 2 runs (65 atoms): 37 to 40 s each on one H100.", "PBEsol relaxation of a bulk metal in the DFT code (1 atoms): 7 s on 8 vCPUs (AMD EPYC).", "PBEsol relaxation of a clean slab, 2 runs (64 atoms): 34 to 164 s each on 16 vCPUs (AMD EPYC).", "PBEsol single point of a clean slab, with the search for lower states, in the DFT code (64 atoms): 158 s on 16 vCPUs (AMD EPYC).", "PBEsol states of a free atom in the DFT code (1 atoms): 13 s on 8 vCPUs (AMD EPYC).", "PBEsol points that settle a minimum, and its search for lower states, in the DFT code, 2 runs (65 atoms): 24 to 28 s each on one H100.", "PBEsol points that settle a saddle, and its search for lower states, in the DFT code, 2 runs (65 atoms): 27 to 33 s each on one H100.", "RPBE relaxation of a bulk metal in the DFT code (1 atoms): 6 s on 8 vCPUs (AMD EPYC).", "RPBE relaxation of a clean slab, 2 runs (64 atoms): 25 to 232 s each on 16 vCPUs (AMD EPYC, Intel Xeon).", "RPBE single point of a clean slab, with the search for lower states, in the DFT code (64 atoms): 198 s on 16 vCPUs (AMD EPYC).", "RPBE states of a free atom in the DFT code (1 atoms): 13 s on 8 vCPUs (AMD EPYC).", "RPBE points that settle a minimum, and its search for lower states, in the DFT code, 2 runs (65 atoms): 28 to 36 s each on one H100.", "RPBE points that settle a saddle, and its search for lower states, in the DFT code, 2 runs (65 atoms): 37 to 39 s each on one H100."]}